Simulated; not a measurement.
{"formula": "BaGeF6", "space_group": "R-3", "property": "surface energy and band edges", "of": {"face": "(1 1 -2 0)", "termination": "F, with F at 0.24 Å and F at 1.11 Å beneath it as cut"}, "method": {"name": "r²SCAN on a slab, with HSE06 for the band edges that are marked so", "program": "dft", "known_error": "In our tests on ten faces, ionisation energies were on average 0.4 eV off in HSE06 and 0.8 in r²SCAN, and up to 1.1 and 1.7 too low (MgO), and seven faces' affinities 0.3 and 0.4 eV off on average, and up to 0.9 and 1.2; the surface energy is untested."}, "notes": ["The band edges are the crystal's own, and leave out the face's states in the gap.", "The cut breaks 13.4 Ba–F (2.80 Å) bonds per nm², for the two new faces together.", "The slab is bare and stoichiometric. A learned potential (PET-OMat) chose its cut and starting positions, from which r²SCAN relaxed it, with its middle held. A reconstruction may have been missed.", "The remaining notes are on the crystal's structure and ground state.", "The gap of a halide in r²SCAN is typically 25 to 35% too narrow, by our tests."], "caution": "Some of these results are doubtful; see the notes after them.", "structure": {"cell": {"a": 7.292, "c": 7.108}, "sites": [["Ba", "3a", 0, 0, 0], ["Ge", "3b", 0, 0, 0.5], ["F", "18f", 0.0795, 0.2257, 0.6515]], "relaxed_in": "r²SCAN", "starting_structure": "a calculated one from the Alexandria database", "slab": {"atoms": 40, "thickness_A": 18.2, "surface_cell": {"a": 4.83, "b": 6.34, "gamma": 102.2}}}, "values": {"surface_energy_J_per_m2": 0.31, "ionisation_energy_eV": 9.71, "electron_affinity_eV": 2.5, "ionisation_energy_hse06_eV": 10.88, "electron_affinity_hse06_eV": 2.18, "gap_at_face_eV": 6.99, "filled_surface_states_above_valence_top_eV": 0.21, "tensile_surface_stress_averaged_over_directions_N_per_m": 0.6, "outer_atoms_move_out_from_slab_middle_A": {"F": -0.02}}, "ground_state": {"method": "r²SCAN", "program": "dft", "energy_above_hull_meV_per_atom": 0, "magnetic_order": "none"}, "notes_on_the_results": {"notes": ["The gap is wider than any in our tests, so the band edges may be off by more than in those."]}, "run_times": {"this_property": ["The learned potential PET-OMat, first guess at the structure, which DFT may not use (8 atoms): 12 s on 4 vCPUs (AMD EPYC).", "The learned potential PET-OMat, screening and relaxations of candidate slabs, 3 runs (at most 128 atoms): from 92 s (1 face) to 7.8 min (14 faces) on 16 vCPUs, summing to 11 min.", "r²SCAN relaxation in a fixed cell, 6 runs (cell with vacuum): from 15 s (24 atoms, 12 k-points, 5 steps) to 2.1 min (96 atoms, 6 k-points, 5 steps) on 16 vCPUs, summing to 5.8 min.", "r²SCAN single point, 7 runs (cell with vacuum): from 11 s (40 atoms, 20 k-points) to 83 s (96 atoms, 6 k-points) on 16 vCPUs, summing to 3.8 min.", "r²SCAN single point, 5 runs: from 9 s (24 atoms, 6 k-points, cell with vacuum) to 25 s (40 atoms, 4 k-points, cell with vacuum) on 4 vCPUs (Intel Xeon), summing to 82 s.", "r²SCAN single point with band energies, 3 runs (cell with vacuum): from 33 s (64 atoms, 9 k-points, bands at 20 k-points) to 76 s (40 atoms, 20 k-points, bands at 29 k-points) on 16 vCPUs, summing to 2.8 min.", "r²SCAN single point with band energies, 2 runs (8 atoms, bands at 1 k-point): 4 s (54 k-points) and 4 s (81 k-points) on 4 vCPUs (Intel Xeon).", "HSE06 single point, 4 runs: from 12 s (8 atoms, 54 k-points) to 3.4 min (64 atoms, 4 k-points, cell with vacuum) on 16 vCPUs (Intel Xeon), summing to 5.7 min.", "Together these used 7.9 vCPU-hours.", "These runs were for 3 cuts of its faces together."]}}